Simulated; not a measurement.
{"formula": "Cs2AgLaBr6", "space_group": "Fm-3m", "property": "effective masses", "method": {"name": "r²SCAN+rVV10 without spin–orbit coupling or phonons, as the bare bands' conductivity masses, averaged over each edge's carriers at 300 K", "program": "The DFT code and BoltzTraP2 26.3.1"}, "notes": ["The distance to the next band is the least at one k-point, among the states within 0.1 eV of the edge.", "A density-of-states mass gives the effective density of states at 300 K, and can lie under the conductivity mass where a band isn't parabolic.", "Spin–orbit coupling splits a degenerate valence top, and in our tests on nine cubic crystals made the holes' density-of-states mass 1.8 times lighter.", "Values are capped at 50 mₑ. A heavier mass is only rough, and the interpolation's noise can make it far too light.", "The remaining notes are on the crystal's structure and ground state.", "r²SCAN+rVV10 puts Cu's and Ag's filled d levels too high, so such a compound's gap is typically 1 to 2 eV too narrow, and can close."], "caution": "Some of these results are doubtful; see the notes after them.", "structure": {"cell": {"a": 11.406}, "sites": [["Cs", "8c", 0.25, 0.25, 0.25], ["Ag", "4a", 0, 0, 0], ["La", "4b", 0.5, 0.5, 0.5], ["Br", "24e", 0.2457, 0, 0]], "relaxed_in": "r²SCAN+rVV10", "starting_structure": "a calculated one from the Alexandria database"}, "values": {"electron_mass_mₑ": "over 50", "electron_density_of_states_mass_mₑ": 32, "effective_density_of_conduction_states_at_300_K_per_cm3": 4.5e+21, "conduction_bottom_at": "Γ", "distance_to_the_next_conduction_band_eV": 0.02, "hole_mass_mₑ": 0.85, "hole_density_of_states_mass_mₑ": 7.2, "effective_density_of_valence_states_at_300_K_per_cm3": 4.9e+20, "valence_top_at": "L", "distance_to_the_next_valence_band_eV": 0.0}, "ground_state": {"method": "r²SCAN+rVV10", "program": "dft", "energy_above_hull_meV_per_atom": 31, "magnetic_order": "none"}, "notes_on_the_results": {"notes": ["Electrons, whose edge lies at Γ: 110 mₑ in all directions. Their density-of-states mass, with all bands and valleys, is 31.9 mₑ. At the edge's own wavevector, the next band lies 0.10 eV higher. Among the states within 0.1 eV of the edge, that vertical distance falls to about 0.02 eV.", "Two bands meet at the valence top, to within 5 meV."], "on_the_method": {"known_error": "We have no test on bands as narrow as its electrons', whose masses depend strongly on the functional, and whose real carriers often hop as small polarons, while in our tests the holes' masses of nine semiconductors were 13% off HSE06's."}}, "run_times": {"this_property": ["r²SCAN+rVV10 single point with band energies, 2 runs (10 atoms, 3×3×3 k-mesh): 12 s (bands at 1 k-point) and 20 s (bands at 10 k-points) on 4 vCPUs (Intel Xeon).", "r²SCAN+rVV10 single point with band energies, 5 runs (10 atoms, 3×3×3 k-mesh): from 10 s (bands at 69 k-points) to 33 s (bands at 320 k-points) on 16 vCPUs, summing to 80 s.", "BoltzTraP2, band interpolation and Boltzmann transport (10 atoms, 13 bands, 490 irreducible k-points): 10 s on 4 vCPUs (AMD EPYC).", "Together these used 24 vCPU-minutes."]}}